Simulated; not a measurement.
{"formula": "TaRh6Pt2", "space_group": "C2/m", "property": "relaxed structure and formation energy", "method": {"name": "r²SCAN", "program": "dft", "known_error": "On alloys and other crystals with few anions or none in our tests, it missed measured formation enthalpies by 0.05 eV per atom and volumes by 1.5% on average. Its competing phases and elements may have used any of our builds. Put on one zero, their energies agreed within 0.13 meV per atom in nine of ten, but about one magnetic run in fifty ended in another state."}, "notes": ["A learned potential took the relaxation's first steps, and DFT finished it. No distortion of lower symmetry was looked for, except any that an order of spins or orbitals brings, so the crystal may be unstable against one.", "The values with spin–orbit coupling rest on a further run, with no atom moved. All the others leave it out.", "The hull is built from a list of measured and predicted phases of these elements, in the same method. Most of those were relaxed by a learned potential and then loosely by DFT, which in a few left the potential's cell as it was.", "In our tests the cohesive energies of 22 transition metals missed by 0.4 eV per atom on average, and a compound carries its elements' errors in proportion.", "The states at the Fermi level are averaged over about 0.1 eV.", "A label such as Rh1 counts that element's sites, in the structure's order.", "The formation energy is relative to bcc Ta, fcc Rh and fcc Pt.", "Our list of phases has no other structure of this formula, so none was compared."], "values": {"formation_energy_eV_per_atom": -0.307, "energy_above_hull_meV_per_atom": 37, "cohesive_energy_eV_per_atom": 6.08, "band_gap_eV": 0.0, "states_at_fermi_level_per_eV_per_atom": 1.02, "unenhanced_sommerfeld_coefficient_mJ_per_K2_per_mol_of_atoms": 2.4, "density_g_per_cm3": 15.21, "volume_Å3_per_atom": 14.42, "magnetic_order": "none", "formation_energy_with_spin_orbit_eV_per_atom": -0.309, "band_gap_with_spin_orbit_eV": 0.0, "states_at_fermi_level_with_spin_orbit_per_eV_per_atom": 1.03, "dimensions_of_bonding": 3, "is_polar": false, "nearest_neighbours_Å": {"Rh–Rh": 2.64, "Rh–Pt": 2.7, "Ta–Rh": 2.71}, "neighbours": {"Ta": "8 Rh (2 at 2.71, 4 at 2.73 and 2 at 2.75 Å) and 4 Pt at 2.74 Å [cuboctahedron]", "Rh1": "8 Rh at 2.70 to 2.77 Å, 1 Ta at 2.71 Å and 3 Pt (2 at 2.71 and 1 at 2.75 Å) [cuboctahedron]", "Rh2": "5 Rh (2 at 2.72, 1 at 2.73 and 2 at 2.78 Å), 4 Pt (3 at 2.72 and 1 at 2.75 Å) and 3 Ta (2 at 2.73 and 1 at 2.75 Å) [cuboctahedron]", "Rh3": "9 Rh at 2.64 to 2.77 Å and 3 Pt (1 at 2.70 and 2 at 2.77 Å) [cuboctahedron]", "Pt": "10 Rh at 2.70 to 2.77 Å and 2 Ta at 2.74 Å [cuboctahedron]"}, "shortest_distances_of_other_pairs_Å": {"Ta–Ta": 3.87, "Pt–Pt": 3.87}, "lowest_mixture_of_other_formulas": [{"formula": "Rh", "share_of_atoms": 0.444}, {"formula": "TaRh2Pt", "space_group": "P4/mmm", "share_of_atoms": 0.356, "formation_energy_eV_per_atom": -0.722, "structure_is_from": "OQMD"}, {"formula": "TaRh2Pt6", "space_group": "P4_2/mnm", "share_of_atoms": 0.2, "formation_energy_eV_per_atom": -0.434, "structure_is_from": "Alexandria"}], "energy_above_that_mixture_meV_per_atom": 37}, "structure": {"cell": {"a": 8.627, "b": 3.867, "c": 8.175, "beta": 107.92}, "sites": [["Ta", "2a", 0, 0, 0], ["Rh", "4i", 0.0021, 0, 0.3319], ["Rh", "4i", 0.3351, 0, 0.1145], ["Rh", "4i", 0.3389, 0, 0.4491], ["Pt", "4i", 0.3333, 0, 0.7774]], "relaxed_in": "r²SCAN", "before_relaxation": {"source": "a calculated one from the Alexandria database", "space_group": "C2/m", "cell": {"a": 8.709, "b": 3.907, "c": 8.248, "beta": 107.98}, "sites": [["Ta", "2a", 0, 0, 0], ["Rh", "4i", 0.0021, 0, 0.3316], ["Rh", "4i", 0.3345, 0, 0.114], ["Rh", "4i", 0.3385, 0, 0.4493], ["Pt", "4i", 0.3335, 0, 0.7781]]}}, "notes_on_the_results": {"notes": ["No lower state came from starting with parallel or opposed spins."]}, "run_times": {"relaxation_and_ground_state": ["The learned potential PET-MAD, first guess at the structure, which DFT may not use (9 atoms): 13 s on 4 vCPUs (AMD EPYC).", "r²SCAN single point, 18 runs (9 atoms): from 13 s (240 k-points, light settings) to 42 s (240 k-points, spin-polarised, light settings) on 4 vCPUs (AMD EPYC), summing to 7.9 min.", "r²SCAN single point, 3 runs: from 13 s (9 atoms, 675 k-points) to 28 s (18 atoms, 120 k-points, spin-polarised, light settings) on 16 vCPUs (AMD EPYC), summing to 62 s.", "r²SCAN relaxation, 2 runs (9 atoms): 11 s (300 k-points, 5 steps) and 17 s (675 k-points, 4 steps) on 16 vCPUs (AMD EPYC).", "r²SCAN single point with band energies (9 atoms, 384 k-points, bands at 467 k-points): 15 s on 16 vCPUs (AMD EPYC).", "r²SCAN single point with density of states (9 atoms, 144 k-points, 1,152-point k-mesh for the density of states): 13 s on 16 vCPUs (AMD EPYC).", "r²SCAN+SOC single point with density of states (9 atoms, 144 k-points, 1,152-point k-mesh for the density of states): 39 s on 16 vCPUs (AMD EPYC).", "Together these used 74 vCPU-minutes."]}}